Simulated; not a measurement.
{"formula": "La12MgNi5", "space_group": "Immm", "property": "plasma frequency and Fermi velocity", "method": {"name": "r²SCAN", "program": "The DFT code and BoltzTraP2 26.3.1", "known_error": "In our tests on 28 metals, its plasma frequencies missed the measured ones by 13% in the median and were mostly too high, most of all in the magnets Fe and FeSn, at 1.7 and 2.6 times the measured."}, "notes": ["BoltzTraP2 interpolated the bands from 3736 irreducible k-points. The sums over the Fermi surface are at 300 K, without spin–orbit coupling. The plasma frequency is Drude's, unscreened. All electrons are taken to have one mean free path λ, which isn't calculated. Correlations that make electrons heavier are left out."], "values": {"plasma_frequency_eV": 1.92, "rms_fermi_velocity_1e5_m_per_s": 2.11, "resistivity_times_mean_free_path_1e-16_ohm_m2": 30.5, "lowest_plasma_frequency_eV": 1.74, "highest_plasma_frequency_eV": 2.05, "resistivity_times_mean_free_path_along_best_axis_1e-16_ohm_m2": 26.6, "resistivity_times_mean_free_path_along_worst_axis_1e-16_ohm_m2": 35.8}, "structure": {"cell": {"a": 9.848, "b": 10.206, "c": 10.489}, "sites": [["La", "8l", 0, 0.1885, 0.3048], ["La", "8m", 0.3118, 0, 0.1739], ["La", "8n", 0.1938, 0.3263, 0], ["Mg", "2a", 0, 0, 0], ["Ni", "2c", 0.5, 0.5, 0], ["Ni", "4h", 0, 0.3679, 0.5], ["Ni", "4j", 0.5, 0, 0.3715]], "relaxed_in": "r²SCAN", "starting_structure": "a calculated one from the Alexandria database"}, "ground_state": {"method": "r²SCAN", "program": "dft", "energy_above_hull_meV_per_atom": 5, "magnetic_order": "none"}, "notes_on_the_results": {"notes": ["The plasma frequency is 2.05 eV along c, 1.95 along a and 1.74 along b, with a root mean square of 1.92. On their own k-mesh, these sums have 0.93 states per eV and atom at the Fermi level.", "The resistivity times λ is 26.6 × 10⁻¹⁶ Ω m² along c, 30.6 along a and 35.8 along b, with a harmonic mean of 30.5."]}, "run_times": {"this_property": ["r²SCAN single point with band energies, 16 runs (18 atoms, 96 k-points): from 47 s (bands at 38 k-points) to 4.6 min (bands at 747 k-points) on 16 vCPUs (Intel Xeon), summing to 40 min.", "BoltzTraP2, band interpolation and Boltzmann transport, 5 runs (18 atoms): from 3 s (11 bands, 38 irreducible k-points) to 14 s (12 bands, 1,245 irreducible k-points) on 4 vCPUs (AMD EPYC), summing to 29 s.", "BoltzTraP2, band interpolation and Boltzmann transport (18 atoms, 12 bands, 3,736 irreducible k-points): 57 s on 32 vCPUs (AMD EPYC).", "Together these used 11 vCPU-hours."]}}